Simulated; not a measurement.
{"formula": "Ba2SiO4", "space_group": "Pnma", "property": "spin–orbit splittings at the band edges", "method": {"name": "r²SCAN with spin–orbit coupling", "program": "dft", "known_error": "In our tests on 11 semiconductors with no atom heavier than tellurium, r²SCAN's split-off energies were typically 5% under the measured ones (in Carrier and Wei, arXiv:cond-mat/0403409), while its gaps are usually too narrow, and its spin splittings have had only one test against measurement (Sakano et al., arXiv:1205.3005)."}, "notes": ["The bands, and so the gap, were made self-consistent with spin–orbit coupling, with no atom moved.", "The crystal has an inversion, which with time reversal keeps every level twofold, so no band's spins are split.", "The remaining notes are on the crystal's structure and ground state.", "The gap in r²SCAN is typically 20 to 30% too narrow, by our tests."], "values": {"r²SCAN_gap_without_the_coupling_eV": 5.4, "r²SCAN_gap_with_the_coupling_eV": 5.4, "valence_top_at": "Γ", "conduction_bottom_at": "Γ", "valence_spin_splitting_meV": 0, "valence_spin_splitting_coefficient_α_eV_Å": 0, "conduction_spin_splitting_meV": 0, "conduction_spin_splitting_coefficient_α_eV_Å": 0}, "structure": {"cell": {"a": 7.521, "b": 5.802, "c": 10.257}, "sites": [["Ba", "4c", 0.0086, 0.25, 0.1943], ["Ba", "4c", 0.3389, 0.25, 0.9155], ["Si", "4c", 0.272, 0.25, 0.5794], ["O", "4c", 0.194, 0.25, 0.4291], ["O", "4c", 0.4886, 0.25, 0.584], ["O", "8d", 0.1929, 0.0189, 0.6499]], "relaxed_in": "r²SCAN", "starting_structure": "a calculated one from the Materials Project"}, "ground_state": {"method": "r²SCAN", "program": "dft", "energy_above_hull_meV_per_atom": 0, "magnetic_order": "none"}, "notes_on_the_results": {"notes": ["Without the coupling, neither edge is a threefold level that lies clear of the other bands, so no split-off energy is given."]}, "run_times": {"this_property": ["r²SCAN+SOC single point with band energies (28 atoms, 24 k-points, with a search for the band edges): 18 min on 16 vCPUs (AMD EPYC)."]}}